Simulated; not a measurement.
{"formula": "Ca3IrO6", "space_group": "P2_1/c", "property": "dielectric response", "method": {"name": "r²SCAN finite displacements for the vibrations and the Born charges, by forces and Berry phases, and PBEsol+U (U = 2.5 eV on Ir) perturbation theory for the electronic permittivity, at 0 K, in its magnetic order and averaged over that order's domains", "program": "dft", "known_error": "In our tests on magnetic insulators, nearly all with a U, PBEsol's electronic permittivity on its own structures was typically 17% above the measured one (17 crystals, whose mean errors ran from 5 to 40%), and in CrN, where it stood in as it does here, both permittivities were about 35% above those of one measured film, but no tested crystal had a moment on a 4d or 5d metal."}, "notes": ["The indices and the reflectance, at normal incidence, hold well below the gap and above the vibrations, and the polarisability is by Clausius and Mossotti's relation. A single permittivity is a mean over directions, and the single index and the reflectance follow from the mean electronic permittivity. The principal indices are listed lowest first, and the birefringence is their spread.", "Tensors have x along a and y in the plane of a and b, and a Born tensor is that of the atom at its site's listed position, with a row for each direction of the field. An element's sites are numbered in the structure's order.", "The listed frequencies are harmonic, at Γ and transverse, with each degenerate set given once. Stability away from Γ wasn't calculated.", "The values leave out spin–orbit coupling.", "The remaining notes are on the crystal's structure and ground state.", "The magnetic orders were compared without spin–orbit coupling, which is strong on Ir, and can change which is lowest.", "r²SCAN can choose the wrong magnetic order, or give one to a crystal that really has none."], "caution": "Some of these results are doubtful; see the notes after them.", "structure": {"cell": {"a": 5.518, "b": 5.807, "c": 9.688, "beta": 124.67}, "sites": [["Ca", "2a", 0, 0, 0], ["Ca", "4e", 0.2636, 0.0617, 0.7456], ["Ir", "2d", 0.5, 0, 0.5], ["O", "4e", 0.1586, 0.0515, 0.2738], ["O", "4e", 0.2679, 0.6779, 0.0519], ["O", "4e", 0.4003, 0.2235, 0.0694]], "relaxed_in": "r²SCAN", "starting_structure": "a calculated one from the Open Quantum Materials Database"}, "values": {"static_permittivity": 20.3, "electronic_permittivity": 7.37, "ionic_permittivity": 13.0, "refractive_index": 2.72, "principal_refractive_indices": [2.591, 2.752, 2.798], "birefringence": 0.208, "reflectance_below_the_gap": 0.213, "electronic_polarisability_Å3_per_formula_unit": 20.7, "static_permittivity_tensor": [[18.6, 0, 0.8], [0, 18.5, 0], [0.8, 0, 23.9]], "electronic_permittivity_tensor": [[7.22, 0, -0.42], [0, 7.83, 0], [-0.42, 0, 7.07]], "born_charges_e": [{"site": "Ca1", "mean": 3.22, "tensor": [[3.12, -0.48, 0.59], [0.36, 3.42, 0.04], [-0.58, 0.28, 3.11]]}, {"site": "Ca2", "mean": 2.46, "tensor": [[2.51, -0.12, -0.24], [-0.27, 2.5, 0.16], [0.12, 0.45, 2.38]]}, {"site": "Ir", "mean": 6.49, "tensor": [[6.59, -0.38, -0.28], [-0.14, 6.46, -0.05], [-0.16, 0.08, 6.41]]}, {"site": "O1", "mean": -2.44, "tensor": [[-1.96, 0, -0.7], [-0.12, -1.65, 0.39], [-0.65, 0.37, -3.7]]}, {"site": "O2", "mean": -2.42, "tensor": [[-3.18, 1.06, 0.38], [1.03, -2.39, -0.28], [0.46, -0.19, -1.67]]}, {"site": "O3", "mean": -2.46, "tensor": [[-2.22, -1.05, 0.41], [-1.07, -3.4, 0.67], [0.45, 0.73, -1.77]]}], "infrared_active_frequencies_cm-1": [83, 94, 119, 142, 155, 164, 168, 195, 212, 217, 241, 245, 263, 279, 285, 291, 297, 309, 319, 339, 365, 365, 373, 393, 417, 434, 439, 563, 570, 579, 605, 614, 629], "permittivity_that_each_adds": [0.05, 1.55, 0.01, 0.19, 1.78, 0.19, 0.09, 1.29, 0.97, 0.01, 0.63, 0.12, 0.83, 0.23, 0.26, 0.02, 0.02, 0.1, 0.06, 0.05, 0.08, 0.77, 0.56, 0.82, 0.16, 0.05, 0.02, 0.49, 0.68, 0.48, 0.07, 0.31, 0.0], "other_optical_frequencies_cm-1": [121, 131, 144, 178, 188, 204, 215, 240, 246, 254, 280, 289, 379, 392, 411, 424, 431, 448, 562, 587, 591, 651, 728, 742], "highest_polar_longitudinal_frequency_cm-1": 692}, "ground_state": {"method": "r²SCAN", "program": "dft", "energy_above_hull_meV_per_atom": 0, "magnetic_order": "antiferromagnetic"}, "notes_on_the_results": {"notes": ["Perturbation theory here doesn't take r²SCAN with spin, so the electronic permittivity is PBEsol+U's, on the same structure. HSE06 gave no electronic permittivity. The response to a field didn't converge with the k-points of our usual mesh, and no finer one was run. So PBEsol stood in for HSE06, with a U of 2.5 eV on Ir. In our tests PBEsol+U's value was 8 to 34% above HSE06's in seven magnets, and 81% in one with a narrow gap, so it doesn't compare well with another crystal's in HSE06.", "Of the 13.0 that the ions add to the mean permittivity, 1.78 comes from the vibration at 155 cm⁻¹ (kinetic energy 68% Ca, 18% Ir and 14% O), 1.55 from that at 94 cm⁻¹ (58% Ir, 27% O and 14% Ca) and 1.29 from that at 195 cm⁻¹ (66% Ca, 17% O and 17% Ir). The polar vibrations' mean frequency, weighted by what each adds and taken over inverse squares, is 184 cm⁻¹.", "The lowest optical vibration's kinetic energy is 57% Ir, 25% O and 18% Ca, and the highest one's 100% O.", "With so narrow a gap the electronic permittivity can be far off.", "The structure's symmetry forbids piezoelectricity.", "For comparison, the crystal was relaxed again and calculated wholly in PBEsol, with a U of 2.5 eV on Ir. Its volume there is 1.3% smaller. Its gap on the k-mesh is then 0.45 eV. That gives a mean electronic permittivity of 7.49 and a static one of 21.1, with the lowest vibration at 80 cm⁻¹. That relaxation, and any run in PBEsol with phonons or Berry phases, count in this record's times, but not in its values.", "A separate calculation in HSE06, on the structure that is given, and free to go on to a finer k-mesh, gave a mean electronic permittivity of 4.89. HSE06 was usually the nearer to measurement in our tests on magnets, so this record's electronic permittivity and indices may be too high by more than its known error says. But with so narrow a gap HSE06's can be far off too.", "The remaining notes are on the crystal's structure and ground state.", "Without a U, the gap in r²SCAN of a compound with moments on an open d shell can be several times too narrow."]}, "run_times": {"this_property": ["r²SCAN finite-difference Γ-point phonons with their ground state (40 atoms, 90 k-points, spin-polarised): 67 min on 16 vCPUs (AMD EPYC).", "r²SCAN single point with Berry-phase polarisation, 61 runs (40 atoms, 5×5×5 k-mesh, spin-polarised): 6.3 to 15 min each on 16 vCPUs, summing to 10 h.", "HSE06 single point (40 atoms, 16 k-points, spin-polarised): 1.8 min on 16 vCPUs (AMD EPYC).", "HSE06 DFPT permittivity and Born charges with their ground state (40 atoms, 16 k-points, spin-polarised): 82 min on 32 vCPUs (AMD EPYC).", "PBEsol+U single point, 9 runs (40 atoms, spin-polarised): from 14 s (16 k-points) to 54 s (90 k-points) on 16 vCPUs, summing to 4.2 min.", "PBEsol+U search for the lowest filling of the orbitals (40 atoms, 8 k-points, spin-polarised, light settings): 28 s on 4 vCPUs (AMD EPYC).", "PBEsol+U single point with band energies, 6 runs (40 atoms, 90 k-points, spin-polarised): from 46 s (bands at 15 k-points) to 2.3 min (bands at 175 k-points) on 16 vCPUs (AMD EPYC), summing to 7.5 min.", "PBEsol+U DFPT permittivity and Born charges with their ground state (40 atoms, 90 k-points, 144-point k-mesh for the field's response in a reduced basis, spin-polarised): 23 min on 32 vCPUs (Intel Xeon).", "PBEsol+U relaxation (40 atoms, 36 k-points, spin-polarised, 6 steps): 73 s on 16 vCPUs (AMD EPYC).", "PBEsol+U DFPT Γ-point phonons, permittivity and Born charges with their ground state (40 atoms, 90 k-points, further k-points of its own for the field's response, spin-polarised): 29 min on 16 vCPUs (AMD EPYC).", "Together these used 251 vCPU-hours."]}}